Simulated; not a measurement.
{"formula": "Zn2P2S6", "space_group": "C2/m", "property": "the band gap as a Kohn–Sham gap plus an explicit derivative discontinuity", "method": {"name": "the GLLB-SC potential, starting from the crystal as relaxed in r²SCAN+rVV10", "program": "GPAW 26.7.0", "run_in": "GLLB-SC", "in_general": "Kuisma and colleagues' potential (2010) models exact exchange, and jumps when an electron is added. It runs self-consistently on the ground state's structure, in any antiferromagnetic order, without spin–orbit coupling. Against measured gaps (Tran and Blaha's list, 2017), at measured cells, ours err by 0.35 eV without bias for 29 common s–p semiconductors. They average 0.8 eV too high for 19 wide-gap insulators, and 0.9 too low for four copper(I) compounds. GPAW gives the levels and the discontinuity, and our own scripts find the band edges. Any check in JDFTx uses pseudopotentials from an atomic solver of our own, since it can't read GPAW's files."}, "structure": {"cell": {"a": 5.946, "b": 10.297, "c": 6.758, "beta": 106.93}, "sites": [["Zn", "4g", 0, 0.1674, 0], ["P", "4i", 0.4434, 0, 0.8303], ["S", "4i", 0.2505, 0, 0.2462], ["S", "8j", 0.2474, 0.3345, 0.2474]], "relaxed_in": "r²SCAN+rVV10", "starting_structure": "a calculated one from the Materials Project"}, "values": {"band_gap_in_GLLB-SC_in_eV": 3.46, "excess_of_the_least_direct_gap_over_the_band_gap_in_GLLB-SC_in_eV": 0.33}, "notes_on_the_results": {"notes": ["Band gap in GLLB-SC, by GPAW, on the structure that r²SCAN+rVV10 gave: 3.46 eV, indirect, from a point near k = (0.33, 0.98, −0.38) to Γ. The least direct gap is 3.79 eV, at a point near k = (0.25, 1, −0.29). Here k is in the reciprocal axes of the conventional cell.", "The Kohn–Sham levels lie 2.50 eV apart, and the derivative discontinuity raises the empty ones by 0.97 eV.", "Band gap in r²SCAN+rVV10 itself, by our DFT code in the ground state: 2.51 eV, indirect, from a point near k = (0.33, 1, −0.4) to Γ."]}, "run_times": {"this_calculation": ["GPAW, GLLB-SC ground state and band-edge search (10 atoms, 48 k-points): 3.0 min on 16 vCPUs (AMD EPYC)."]}}